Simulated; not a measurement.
{"formula": "KCoIrCl6", "space_group": "C2", "property": "refractive index and optical absorption", "method": {"name": "r²SCAN+U+rVV10 by independent particles, moved to HSE06's gap, without excitons, local fields, phonons or spin–orbit coupling", "program": "dft", "known_error": "We have no test on magnets, and in our tests on 54 other crystals with direct gaps over 1.2 eV, it missed the refractive index measured below the gap by 3% on average."}, "notes": ["In a magnet one shift for all transitions is crude, and those within an ion's own shell, which colour many such crystals, are missing. If p, d or f levels of Ir form a band edge, spin–orbit coupling mixes them, which can brighten a weak or forbidden transition, though not one that parity forbids, and can shrink the spread between polarisations.", "Spin–orbit coupling, which is left out, narrows the band gap by an estimated 0.17 eV, and may move the onsets by as much.", "The onsets share the error of HSE06's gap. In our tests on 44 magnetic insulators of 3d metals, HSE06 missed the measured gap, mostly an edge of absorption, by 0.7 eV on average, and was usually too wide.", "Coordinates of k are in the reciprocal axes of the conventional cell.", "The remaining notes are on the crystal's structure and ground state.", "The crystal's structure is within 0.1 Å of space group P312.", "In our tests on five chlorides and bromides, the gap in r²SCAN with a U was up to 1.5 eV too narrow.", "With spin–orbit coupling a gap in r²SCAN+U+rVV10 is usually too narrow, so it needn't be nearer the real one than the gap without.", "r²SCAN+U+rVV10 can choose the wrong magnetic order, or give one to a crystal that really has none.", "With a U, an order of the d orbitals can distort a crystal far more than it really does."], "caution": "The crystal's structure or ground state is in some doubt; see the notes after the results.", "structure": {"cell": {"a": 6.174, "b": 10.765, "c": 6.897, "beta": 90.06}, "sites": [["K", "2a", 0, 0, 0], ["Co", "2b", 0, 0.6669, 0.5], ["Ir", "2b", 0, 0.3339, 0.5], ["Cl", "4c", 0.1347, 0.4945, 0.6967], ["Cl", "4c", 0.1709, 0.1839, 0.6958], ["Cl", "4c", 0.1879, 0.8228, 0.6944]], "relaxed_in": "r²SCAN+U+rVV10 (U = 2.3 eV on Co)", "starting_structure": "a calculated one from the Alexandria database"}, "values": {"refractive_index_at_long_wavelengths": 1.84, "electronic_permittivity": 3.39, "refractive_index_at_589_nm": 1.88, "refractive_index_at_589_nm_by_polarisation": {"along c": 1.84, "along a": 1.9, "along b": 1.91}, "birefringence_at_long_wavelengths": 0.054, "birefringence_at_589_nm": 0.067, "abbe_number": 27, "onset_of_direct_absorption_at_1_per_μm_eV": 3.58, "onset_above_band_gap_eV": 0.09, "onset_of_direct_absorption_at_10_per_μm_eV": 4.05, "direct_absorption_at_589_nm_per_μm": 0, "efficiency_of_an_ideal_solar_cell_0.5_μm_thick_by_direct_absorption_percent": 0.9}, "ground_state": {"method": "r²SCAN+U+rVV10", "program": "dft", "energy_above_hull_meV_per_atom": 25, "magnetic_order": "ferromagnetic", "kind_of_order_is_decided_in_this_method": false}, "notes_on_the_results": {"notes": ["Every transition is moved up by 1.27 eV, which makes the least direct gap 3.56 eV, as in HSE06. The band gap in HSE06 is 3.49 eV, and without phonons nothing is absorbed between the two.", "The transition across r²SCAN+U+rVV10's least direct gap, at the zone-boundary point k = (0, 1, 0), is forbidden or nearly so: its Kane energy 2|p|²/m is under 0.01 eV. The first transition at that point whose mean Kane energy is 1 eV or more lies 2.80 eV higher.", "Some polarisation reaches 1 per μm at 3.57 eV, and at 3.93 eV all of them do, a spread of 0.36 eV. The first polarisation lies along b and the last at 4° from c, 90° apart. In between, the strongest absorption falls back to 0.82 per μm, at 3.85 eV.", "Up to 11 eV, the mean ε₂, smoothed by 0.1 eV, has peaks of 0.86 at 4.1 eV, 4.7 at 6.5 eV, 3.5 at 7.2 eV and 3.0 at 7.9 eV.", "The remaining notes are on the crystal's structure and ground state.", "The crystal's relaxation began in space group P312 with 9 atoms in the primitive cell, and didn't keep that symmetry.", "The magnetic order is undecided, since the lowest states are too close to rank with confidence."]}, "run_times": {"this_property": ["HSE06 single point with band energies (9 atoms, 36 k-points, bands at 7 k-points, spin-polarised): 83 s on 16 vCPUs (Intel Xeon).", "r²SCAN+U+rVV10 single point with independent-particle optics (9 atoms, 180 k-points, 97 bands, k·p interpolation between the k-points, spin-polarised): 2.9 min on 16 vCPUs (Intel Xeon).", "r²SCAN+U+rVV10 single point with independent-particle optics (9 atoms, 180 k-points, 1 k-point for the optics, 27 empty bands, spin-polarised): 61 s on 16 vCPUs (Intel Xeon).", "Together these used 85 vCPU-minutes."]}}